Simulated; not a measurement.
{"formula": "Na3Y2ScS6", "space_group": "C2/m", "property": "orbital make-up of the electronic states", "method": {"name": "r²SCAN, with Löwdin's projections of the states", "program": "our DFT code", "known_error": "In our tests on 61 crystals, our DFT code and VASP agreed within 0.05 eV on a centre and 1 point on a share nine times in ten, but another choice of orbitals often changes a share by 10 to 60% of itself, and typically moves a centre by 0.1 eV, or by 0.3 for an early metal's d and 0.7 for a metal's p."}, "notes": ["Our DFT code projects the states on free atoms' orbitals, made orthogonal by Löwdin's method, and our own script averages over energy, so counts and shares are approximate.", "A shell's centre is the mean energy of the middle 80% of its filled states, over all its element's atoms, and its marks are the means around their 10% and 90% points. Its count includes its share of the bonds, so a formally empty shell has one too.", "Energies are from the valence-band top, and states are counted down to −17 eV. A shell may have gaps between its marks, so its centre is a mean and needn't be a level. Weight in a distant band can pull a mark far out, and the centre too.", "The shares of the highest filled and the lowest empty state are means over any states that are degenerate with them. Those within 0.3 eV can differ, since a flatter band nearby can outweigh that state.", "The rest of the states lies in shells that aren't named, such as most elements' outer s, or in no orbital, as between the atoms. Most metals' empty p shells aren't projected on, so their neighbours' counts and shares take in part of that weight.", "The d shells of Y and Sc are wide enough to take in part of the neighbours' states, so their weight in the filled states can be too high.", "The remaining notes are on the crystal's structure and ground state.", "The gap in r²SCAN is typically 20 to 30% too narrow, by our tests."], "structure": {"cell": {"a": 6.766, "b": 11.721, "c": 6.98, "beta": 108.88}, "sites": [["Na", "2a", 0, 0, 0], ["Na", "4g", 0, 0.3329, 0], ["Y", "4h", 0, 0.1666, 0.5], ["Sc", "2d", 0, 0.5, 0.5], ["S", "4i", 0.2539, 0, 0.7236], ["S", "8j", 0.2355, 0.3394, 0.7249]], "relaxed_in": "r²SCAN", "starting_structure": "a calculated one from the Alexandria database"}, "values": {"filled_shells": {"Y 4d": {"electrons_per_atom": 1.8, "centre_eV": null, "lower_mark_eV": null, "upper_mark_eV": -1.2}, "Sc 3d": {"electrons_per_atom": 1.5, "centre_eV": null, "lower_mark_eV": null, "upper_mark_eV": -1.1}, "S 3p": {"electrons_per_atom": 4.9, "centre_eV": -1.64, "lower_mark_eV": -2.8, "upper_mark_eV": -0.6}}, "shares_within_0.3_eV_of_the_valence_band_top_percent": {"S 3p": 96, "Y 4d": 1, "Sc 3d": 1, "the rest": 2}, "shares_within_0.3_eV_of_the_conduction_band_bottom_percent": {"Sc 3d": 42, "Y 4d": 39, "S 3p": 8, "the rest": 10}, "shares_of_the_highest_filled_state_percent": {"S 3p": 99, "the rest": 1}, "shares_of_the_lowest_empty_state_percent": {"Y 4d": 42, "Sc 3d": 40, "S 3p": 7, "the rest": 11}}, "ground_state": {"method": "r²SCAN", "program": "our DFT code", "energy_above_hull_meV_per_atom": 8, "magnetic_order": "none"}, "notes_on_the_results": {"notes": ["Part of Y 4d lies far down, among the s bands, which pull its lower mark down to −11.3 eV, and can pull its centre too, which comes out at −3.06 eV, so neither is given as a value.", "Part of Sc 3d lies far down, among the s bands, which pull its lower mark down to −8.1 eV, and can pull its centre too, which comes out at −2.16 eV, so neither is given as a value."]}, "run_times": {"this_property": ["Our DFT code, r²SCAN single point with density of states (12 atoms, 100 k-points, 900-point k-mesh for the density of states): 40 s on 16 vCPUs (Intel Xeon)."]}}